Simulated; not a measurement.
{"formula": "CeFe4As12", "space_group": "Im-3", "property": "a calculation that gave no result", "of": {"calculation": "magnetocrystalline anisotropy", "settings": {"functional": "r2SCAN", "self-consistent": false}}, "method": {"name": "magnetocrystalline anisotropy, for the crystal as relaxed in r²SCAN", "program": "dft"}, "notes": ["The remaining notes are on the crystal's structure and ground state.", "r²SCAN leaves the 4f electron of trivalent Ce at the Fermi level, which can make an insulator a metal. A partly filled 4f shell has several states in r²SCAN, and a calculation can end in one that is up to 0.1 eV per atom above the lowest.", "r²SCAN can give a metal moments that are too large, or that the real one lacks, and can choose the wrong order."], "caution": "The crystal's structure or ground state is in some doubt; see the notes after the results.", "structure": {"cell": {"a": 8.268}, "sites": [["Ce", "2a", 0, 0, 0], ["Fe", "8c", 0.25, 0.25, 0.25], ["As", "24g", 0, 0.1551, 0.3434]], "relaxed_in": "r²SCAN", "starting_structure": "a calculated one from the Materials Project"}, "ground_state": {"method": "r²SCAN", "program": "dft", "energy_above_hull_meV_per_atom": 0, "magnetic_order": "ferrimagnetic"}, "notes_on_the_results": {"notes": ["The anisotropy is not settled, since the spins' response to spin–orbit coupling comes out unstable. An unstable response may be the method's fault, or the calculated collinear order may be no minimum.", "The remaining notes are on the crystal's structure and ground state.", "The ground state's bands, in r²SCAN, touch or overlap only slightly, and that functional can close a real gap."]}, "run_times": {"this_calculation": ["r²SCAN single point with force-theorem magnetic anisotropy, stopped by an error, 3 runs (17 atoms, 6×6×6 k-mesh, spin-polarised): 79 s to 3.0 min each on 16 vCPUs (AMD EPYC), summing to 7.2 min."]}}